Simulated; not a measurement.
{"formula": "W2CoRh5", "space_group": "Amm2", "property": "electric field gradients and quadrupole couplings", "method": {"name": "r²SCAN", "program": "dft", "known_error": "In our tests on 74 crystals, none a known magnet or with a U, 83 quadrupole couplings lay typically 10% from the measured ones, but small ones can be far off, and in four salts with nearly degenerate d orbitals Fe's Mössbauer splittings were mostly 1.6 to 3 times too large."}, "notes": ["The gradients are for atoms at rest. Vzz is the tensor's principal value of largest size. A coupling is the size of eQVzz/h, for the isotope's tabulated quadrupole moment Q (Stone, IAEA, INDC(NDS)-0833, 2021). A site's number counts its element's sites in the structure's order.", "Spin–orbit coupling is left out, which can move the gradients at and beside W. In our tests it moved some heavy elements' by next to nothing, and Bi's in Bi₂Se₃ by over half.", "We haven't compared a gradient at W1 and W2 with measurement, so the known error doesn't cover it.", "The gradients are those of the magnetic state, whose order, uneven filling of the orbitals or slight distortion can give a site a gradient or an asymmetry that the structure's symmetry forbids. Where it makes a site's atoms differ, the largest is given. An NQR line leaves out the hyperfine field of that order, which would split it.", "The remaining notes are on the crystal's structure and ground state.", "r²SCAN puts the magnetic metals Cr, Fe and Co too low in energy beside many of their compounds, so one that has been made can seem unstable, most of all where that element is among its competing phases.", "r²SCAN can give a metal moments that are too large, or that the real one lacks, and can choose the wrong order."], "caution": "Some of these results are doubtful; see the notes after them.", "values": {"sites": {"W1": {"Vzz_1e21_V_per_m2": -8.73, "asymmetry": 0.27}, "W2": {"Vzz_1e21_V_per_m2": -4.93, "asymmetry": 0.73}, "Co": {"Vzz_1e21_V_per_m2": -1.55, "asymmetry": 0.96, "Vzz_axis": "along a", "isotope": "59Co", "quadrupole_coupling_size_MHz": 15.8, "highest_NQR_line_MHz": 3.04}, "Rh1": {"Vzz_1e21_V_per_m2": -2.84, "asymmetry": 0.74}, "Rh2": {"Vzz_1e21_V_per_m2": -2.92, "asymmetry": 0.93}, "Rh3": {"Vzz_1e21_V_per_m2": -2.1, "asymmetry": 0.88}}}, "structure": {"cell": {"a": 4.322, "b": 5.424, "c": 9.377}, "sites": [["W", "2a", 0, 0, 0], ["W", "2b", 0.5, 0, 0.3376], ["Co", "2a", 0, 0, 0.5007], ["Rh", "2b", 0.5, 0, 0.8317], ["Rh", "4d", 0, 0.25, 0.2524], ["Rh", "4e", 0.5, 0.247, 0.5797]], "relaxed_in": "r²SCAN", "starting_structure": "a calculated one from the Open Quantum Materials Database"}, "ground_state": {"method": "r²SCAN", "program": "dft", "energy_above_hull_meV_per_atom": 23, "magnetic_order": "ferromagnetic"}, "notes_on_the_results": {"notes": ["By Löwdin's projections, Co's d orbitals hold 7.70 electrons, and dxy + dx²−y² − (dxz + dyz)/2 − dz² is +0.01, with z along the axis of Vzz. These counts move charge from anions to cations, so they compare only between sites with like neighbours, and to about 0.03 electron. A positive imbalance makes Vzz more positive, but uneven p orbitals, which aren't counted, often outweigh it.", "At W1, W2, Rh1, Rh2 and Rh3, a coarser mesh of k-points may change the gradient by up to a quarter, or by 0.04 × 10²¹ V/m² where it is small.", "Where the asymmetry is near 1, Vzz's sign and axis say little."]}, "run_times": {"this_property": ["r²SCAN single point with electric field gradients, 2 runs (8 atoms, spin-polarised): 1.7 min (1,728 k-points) and 4.2 min (3,510 k-points) on 16 vCPUs (AMD EPYC).", "r²SCAN single point (8 atoms, 1,344 k-points, spin-polarised): 2.0 min on 16 vCPUs (AMD EPYC).", "Together these used 2.1 vCPU-hours."]}}